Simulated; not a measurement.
{"formula": "MgSiO3", "space_group": "C2/c", "property": "point defect", "of": {"defect": "interstitial O"}, "method": {"name": "r²SCAN supercell at one k-point, searched from several starting structures in PBEsol, corrected for its size, and set against HSE06's band edges", "program": "VASP 6.6.1, with our DFT code for the band edges and the permittivity, and pydefect 0.10.1 for the correction", "known_error": "This sort of defect wasn't checked systematically, but donors' levels deeper than 0.1 eV were 0.4 eV from measured ones on average, and anion vacancies' 0.6 eV; formation energies were 0.5 eV off for Schottky and Frenkel pairs, nearly all in halides, and a like calculation of neutral oxygen vacancies was 0.8 eV off."}, "notes": ["Charges from +2 to −2 were calculated, in a supercell of 80 atoms whose images lie 10.1 Å apart. There, at one mean-value k-point, away from Γ, VASP relaxed 16 defect structures with PBEsol, and then, with r²SCAN, the best at each charge that the defect held. A relaxation stops, often at its first step in the second functional, once it is predicted to gain under 4 meV more in the first or 8 meV in the second, and that gain is counted. One that runs out of steps may have up to 50 meV left. The size correction (after Kumagai and Oba) uses a static permittivity of 6.0 to 7.0 by axis.", "The remaining notes are on the crystal's structure and ground state.", "The gap in r²SCAN is typically 20 to 30% too narrow, by our tests."], "caution": "Some of these results are doubtful; see the notes after them.", "values": {"host_band_gap_eV": 6.58, "stable_charges": [1, 0, -1, -2], "transition_levels": [{"charges": "+1/0", "above_valence_band_eV": 1.15, "below_conduction_band_eV": 5.43}, {"charges": "0/-1", "above_valence_band_eV": 2.76, "below_conduction_band_eV": 3.82}, {"charges": "-1/-2", "above_valence_band_eV": 3.11, "below_conduction_band_eV": 3.47}], "formation_energy_with_fermi_level_at_valence_band_top_eV": {"+1": 2.12, "0": 3.27, "-1": 6.03, "-2": 9.14}, "formation_energy_with_fermi_level_in_mid_gap_eV": 2.56, "growth_for_these_energies": {"favours_the_defect": "most", "chemical_potentials_from_elements_at_0_K_eV": {"O": -1.1}, "in_equilibrium_with": ["O₂ gas at 1000 K and 1 bar"]}, "opposite_growth": {"chemical_potentials_from_elements_at_0_K_eV": {"O": -4.53}, "in_equilibrium_with": ["elemental Si", "solid SiO₂ from the Materials Project"], "adds_to_formation_energy_eV": 3.43}, "unpaired_electrons": {"+1": 1, "0": 0, "-1": 1, "-2": 0}, "capture_of_a_carrier": {"charge_before": -1, "captures": "electron", "zero_phonon_line_eV": 3.47, "relaxation_energy_eV": 2.02, "mean_phonon_energy_meV": 85, "huang_rhys_factor": 23.6, "classical_barrier_to_nonradiative_capture_eV": 0.26, "emission_peak_if_radiative_eV": 1.46, "emission_width_at_300_K_eV": 1.01}}, "structure": {"cell": {"a": 10.064, "b": 8.719, "c": 5.309, "beta": 112.5}, "sites": [["Mg", "4e", 0, 0.0976, 0.25], ["Mg", "4e", 0, 0.7378, 0.25], ["Si", "8f", 0.2081, 0.4097, 0.2039], ["O", "8f", 0.1183, 0.0931, 0.6647], ["O", "8f", 0.1222, 0.2521, 0.1579], ["O", "8f", 0.1513, 0.4709, 0.8827]], "relaxed_in": "r²SCAN", "starting_structure": "a calculated one from the Materials Project"}, "ground_state": {"method": "r²SCAN", "program": "our DFT code", "energy_above_hull_meV_per_atom": 7, "magnetic_order": "none"}, "notes_on_the_results": {"notes": ["Aligned by the mean electrostatic potential, HSE06's valence-band top lies 0.87 eV below r²SCAN's, and its conduction-band bottom 0.24 eV above r²SCAN's, whose gap is 5.47 eV with the supercell's settings. Unless it is said below, a deep level stays put while those edges move, so its depth changes by that edge's shift.", "At a charge of −2, it has 2 Si at 1.71 to 1.84 Å and 1 Mg at 2.08 Å, and 2 O atoms have moved 0.7 Å away from it. At a charge of −1, with one unpaired electron and 90% of the atoms' spin on two O, it has 2 Si at 1.74 to 1.92 Å, 1 O at 2.02 Å and 1 Mg at 2.35 Å. At a charge of 0, it has 1 O at 1.53 Å and 1 Si at 1.86 Å, and one O atom has moved 0.9 Å away from it. At a charge of +1, with one unpaired electron and 76% of the atoms' spin on two O, it has 1 O at 1.35 Å, and one O atom has moved 0.8 Å away from it.", "From its element at 0 K, whatever else that would form, it costs 1.10 eV less.", "At a charge of −1 the defect can capture an electron from the conduction-band bottom, which frees 3.47 eV. The atoms then move, by 2.1 amu^½ Å in mass-weighted distance, and give 2.02 eV to phonons, so the emission peaks at 1.46 eV. Of that relaxation, 0.52 eV is the correction for the cell's size, mostly for the ions' polarisation beyond it. The motion and its forces are only those within the cell. By the forces that set off that motion, the phonons' mean energy is 85 meV, and so the Huang–Rhys factor is 24. That makes the band 0.98 eV wide at half its height in the cold, and 1.01 eV at 300 K. The two states' parabolas cross 0.26 eV up, which is the classical barrier to capture without light. Any error in HSE06's gap passes into these energies. Stiff modes rule the phonons' mean energy, so the Huang–Rhys factor is a lower bound. In our tests in GaN, this method's emission peaks were 0.15 to 0.9 eV too low.", "With the Fermi level at the valence-band top, the formation energy is 4.61 eV at a charge of +2. By these runs that charge is never stable, and in a larger cell the defect may not keep it.", "O₂ is taken as no richer than at 1000 K and 1 bar, and all else is at 0 K. With the Fermi level less than 2.01 eV below the conduction-band bottom its energy is below zero, so it would form until it had pushed the Fermi level back.", "Each charge's spin was chosen at a k-point that splits degenerate levels, and in PBEsol unless another came close there, so a higher one may be the true one. Only its likeliest places were calculated, so a lower one may have been missed. Only the nearest neighbours are listed, so longer bonds may be left out. HSE06 often makes so wide a gap too narrow, by a few tenths of an eV or, in the widest, by over 2 eV, so levels may lie further from one edge or both than is given, and one just inside the true gap may be missed. The edges' error also passes into the formation energies of charged states, and of those with a shallow or localised carrier.", "The remaining notes are on the crystal's structure and ground state.", "The crystal lies 7 meV per atom above another structure of this formula, a measured one (COD 1548551) in space group P2_1/c."]}, "run_times": {"this_property": ["Our DFT code, r²SCAN single point (20 atoms, 45 k-points): 10 s on 4 vCPUs (AMD EPYC 7R43).", "Our DFT code, HSE06 single point with band energies (20 atoms, 30 k-points, bands at 1 k-point): 41 s on 16 vCPUs (AMD EPYC).", "Our DFT code, r²SCAN single point with band energies (20 atoms, 100 k-points, bands at 4 k-points): 12 s on 4 vCPUs (AMD EPYC).", "Our DFT code, r²SCAN DFPT Γ-point phonons, permittivity and Born charges with their ground state (20 atoms, 45 k-points, further k-points of its own for the field's response): 2.0 min on 4 vCPUs (Intel Xeon Platinum 8488C).", "pydefect, finite-size charge corrections, 17 runs: 2 to 3 s each on 4 vCPUs (AMD EPYC), summing to 48 s.", "Its runs, timed or not, include those on the perfect crystal, and any on an element, but not those behind its hull of competing phases."]}}